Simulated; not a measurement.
{"formula": "LaIrGe3", "space_group": "I4mm", "property": "electron–phonon coupling and superconductivity", "method": {"name": "Harmonic phonons and their coupling to the electrons by linear response in PBEsol, with spin–orbit coupling, and then the isotropic Eliashberg equations, with an assumed μ* of 0.13, the conventional value (arXiv:cond-mat/9604124), which we take at the phonons' root mean square energy", "program": "dft", "known_error": "In our tests on 11 heavy superconductors it gave 0.4 to 3.4 times the measured transition temperatures, and typically 0.8 times."}, "notes": ["The mesh of phonons stands for a supercell 12 Å wide. The electrons' smearing of 0.4 eV, with which the phonons were calculated, can hide a weak charge-density wave. For the sums over the Fermi surface, the phonons and their coupling were interpolated onto a much denser mesh.", "A transition temperature of zero means that none was found down to 0.1 K.", "It's in PBEsol since we don't run r²SCAN's linear response with spin–orbit coupling."], "caution": "Some of these results are doubtful; see the notes after them.", "values": {"electron_phonon_coupling_lambda": 0.31, "lambda_by_the_element_that_moves": {"La": 0.07, "Ir": 0.06, "Ge": 0.18}, "three_lowest_branches_share_of_lambda_percent": 25, "most_strongly_coupled_share_of_the_zone_that_gives_half_of_lambda_percent": 39, "superconducting_temperature_K": 0.0, "superconducting_temperature_at_other_mu_star_K": {"0.10": 0, "0.16": 0}, "superconducting_temperature_anisotropic_K": 0.0, "sommerfeld_coefficient_with_phonon_enhancement_mJ_per_K2_per_mol_of_formula_units": 4.6, "states_of_both_spins_at_fermi_level_per_eV_per_atom": 0.3, "plasma_energy_eV": 3.6, "root_mean_square_fermi_speed_1e6_m_per_s": 0.57, "coupling_weighted_logarithmic_mean_phonon_energy_meV": 15, "coupling_weighted_root_mean_square_phonon_energy_meV": 18, "lambda_times_mean_square_phonon_energy_meV2": 95, "phonon_energy_below_which_half_of_lambda_lies_meV": 14, "highest_phonon_energy_meV": 35}, "measured": ["The measured Sommerfeld coefficient is 4 mJ/K² per mole of formula units, below 8 K, from the heat capacity, on a polycrystal (Maurya et al., arXiv:1503.00936, 2015).", "A measured coefficient includes the enhancement of the electrons' mass by phonons and by spin fluctuations.", "Measured: Sommerfeld coefficient 0.8 mJ/(K² mol of atoms) (below 8 K, from the heat capacity, on a polycrystal)."], "structure": {"cell": {"a": 4.452, "c": 10.092}, "sites": [["La", "2a", 0, 0, 0], ["Ir", "2a", 0, 0, 0.3397], ["Ge", "2a", 0, 0, 0.5781], ["Ge", "4b", 0, 0.5, 0.2365]], "relaxed_in": "r²SCAN", "starting_structure": "a calculated one from the Materials Project"}, "ground_state": {"method": "r²SCAN", "program": "dft", "energy_above_hull_meV_per_atom": 0, "magnetic_order": "none"}, "notes_on_the_results": {"notes": ["The values aren't for the structure given, but for the one to which it relaxes again in PBEsol without spin–orbit coupling, where its volume is 2.2% smaller.", "With an eighth of the points on the mesh for the Fermi surface, λ comes out within 1%. The full mesh's density of states is within 3% of the converged one. The phonons' own mesh wasn't refined. At q = (0.5, 0, 0.5) in the reciprocal axes of the cell that is given, where a distortion would double the primitive cell, the phonons are merely interpolated, so an instability there could be missed."]}, "run_times": {"this_property": ["PBEsol single point, 2 runs (5 atoms): 3 s (5×5×5 k-mesh) and 13 s (864 k-points) on 4 vCPUs.", "PBEsol relaxation (5 atoms, 400 k-points, 6 steps): 23 s on 4 vCPUs (Intel Xeon Platinum 8124M).", "PBEsol+SOC DFPT electron–phonon coupling with its ground state, Boltzmann resistivity and Eliashberg equations (5 atoms, 432 k-points, 16-point q-mesh, 8,192-point fine k- and q-mesh): 1.9 h on 60 vCPUs (Intel Xeon).", "Together these used 114 vCPU-hours."]}}